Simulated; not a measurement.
{"what": "Modifying a surface, as before an etch: added HCl, on a rearranged form of amorphous Si₃N₄ with NH₂ and NH", "coverage": "6 HCl molecules in the cell, which is 5.2 per nm²", "series": "The coverage changes, through 1, 2, 4, 6 and 8 in the cell.", "method": "Plane-wave PAW DFT in our DFT code, with a smooth cutoff centred on 570 eV, a Γ-centred 2×2 mesh, a dipole correction, and Gaussian smearing of 0.02 eV, extrapolated to zero. Slabs and gases were relaxed in r²SCAN+rVV10. RPBE, rev-vdW-DF2 and HSE06 are single points on the r²SCAN+rVV10 structures and lattice, and of those only rev-vdW-DF2 has dispersion. The cell keeps the untreated lattice, so a modified layer can be strained. Energies have no zero-point, thermal or spin–orbit terms, and none is a barrier. Each slab's energy had a search for lower electronic states, spin-polarised ones included (a lighter one in HSE06). Each gas is the lowest of a few shapes, in each functional's own lowest spin, which needn't be the measured ground state.", "starting_surface": "H₂₈N₄₆Si₃₁, over 116.4 Å². The slab was cut from a glass that learned NEP potentials quenched from the melt, and that r²SCAN+rVV10 relaxed to zero stress. Its lower part is held, and the cut bonds there are capped with H. The learned PET-MAD-S 1.6 annealed both the glass and the slab's top, and r²SCAN+rVV10 then chose among several forms. This is one patch of 1.2 nm² of one glass, whose sites differ from each other and from other patches'. Its top has tetrahedra that share an edge, which may be unusually reactive. All that, and any count in its name, describes the surface as it was first made. A further search with nothing added, on learned potentials and then in DFT, found a rearranged form, which is the start here. Its energy against the first, in eV a cell, is -2.94 in r²SCAN+rVV10, -3.68 in RPBE and -2.88 in rev-vdW-DF2. Back bonds broken: 8 Si–N. New ones: 6 Si–N. It has 4 more NH and 2 fewer NH₂. Pairs of tetrahedra that share an edge, which may be unusually reactive: 7, against 5 at first. Atoms other than H, N, O, S and halogens that lie over 1.2 Å from the first places that they best match: 5 Si (up to 2.5 Å; 2 lifted, by up to 2.4). Its top, from which heights count, lies 0.6 Å above the first form's. A real surface needn't have this form.", "search": "Basin hopping with short anneals, on the learned potentials PET-MAD-XS and PET-MAD-S (1.6), which have no spin, tried 10,510 structures, with the added atoms on the surface, in its bonds and beneath it. The lowest from a search that began on the surface as it was first made was a start and a candidate too. The lowest structures at a neighbouring coverage (after a further search) and with other added elements were also tried here, first on a learned potential. The structure shown was missed by this coverage's own search, and found by a further search from a neighbouring coverage's lowest. The surface's own atoms could move, but none was added or lost. A structure didn't count if a molecule had come off (but for a hydride that hydrogen bonds hold), if two like added atoms had bonded, if one lay among the held atoms, or if it stood over 6 Å above the starting top. DFT calculated 21 of them and relaxed 18, with PET-MAD-S choosing the optimiser's steps. The lowest in this cell needn't be the real surface's form, nor one that it can reach.", "known_errors": "This surface's values haven't been checked against measurements. On elemental metals, r²SCAN+rVV10 overbound 14 measured adatoms by a mean 12% of their bonds (0.41 eV), and RPBE erred by 5%. Against nine measured enthalpies of reactions among main-group gases, the bare electronic energies were off by a mean 2% (0.16 eV) in r²SCAN+rVV10, 8% in RPBE, 5% in rev-vdW-DF2 and 2% in HSE06. Against four of tungsten's fluorides, which also lack spin–orbit coupling, r²SCAN+rVV10 overbound by a mean 7% (0.9 eV). Removal energies haven't been checked against measurements, and aren't etch rates. They can jump by several eV between coverages, with how well the hole heals. Of about 1,600 whose remaining atoms another calculation also reached, a fifth were over 10% lower with the rest in its lowest known form. RPBE's removal energies can be far below the others'. In one test each on Si, TiN and HfO₂, relaxing the slabs in RPBE at its own volume raised them by 1, 5 and 19% (up to 0.65 eV), which closed under a fifth of that difference. A second search, twice as hard and from another seed, ended over 0.05 eV a cell above or below the first in 3 of 78 plain overlayers, and in 33 of 76 rebuilt layers. Those 33 differed by a median 3% of the mean reaction energy (0.04 eV), and four by over 10%. On the same structures and one k-point, VASP differed from our DFT code by a mean 0.7% in both 173 reaction energies (0.01 eV) and 100 removal energies (0.03 eV). Lower structures can still have been missed. A rebuilt layer's shift of levels depends on the structure that its search ended in, which all the methods share. In 76 such layers a second search moved it by a mean 22% (0.24 eV) in r²SCAN+rVV10, and by up to 2 eV, with a change of sign. It moved 78 plain overlayers' shifts by a mean 4%, and seven of those by 0.05 to 0.5 eV.", "lowest_structure_in_r²SCAN+rVV10": "Back bonds broken in the cell: 6 (3 of them to the starting surface's bridging OH, NHₓ or F). Added atoms that lie beneath a neighbour, other than H on N, O or a halogen: 0. Atoms other than H, N, O, S and halogens that lie over 1.2 Å from the starting places that they best match: 2 Si (up to 2.5 Å). Still whole: 0 of the 6 HCl. New bonds among the surface's own atoms: 2 Si–N. New bonds to the starting surface's terminal groups aren't counted, though those can take part. Formed, and still on the surface: 2 NH₃ (2 bonded to an atom of the surface).", "reaction_energies_eV (negative is downhill)": [{"reaction": "HCl(g) → HCl(surface, split or whole)", "mean_from_the_starting_surface": {"r²SCAN+rVV10": -1.36, "RPBE": -0.73, "rev-vdW-DF2": -1.24, "HSE06": -1.09}, "methods_on_its_sign": "they agree", "mean_from_4_to_6_in_the_cell": {"r²SCAN+rVV10": -1.17, "RPBE": -0.61, "rev-vdW-DF2": -1.06, "HSE06": -0.91}}], "taking_off_an_atom": {"about": "The energy to take one atom of the surface into the gas, alone or with ligands from within 5 Å. PET-MAD-S ranked up to 12 unlike atoms that have enough within that reach, mostly with only their own and the nearest others, and DFT relaxed what the easiest of those left behind. That had no further search, so each value is an upper bound on its reaction's energy in this cell. A lone atom was taken from a modified site. Bonds and moves are net changes, since a like atom can drop into the hole. Only these products were tried.", "from_this_surface": [{"leaves_as": "SiCl₄(g)", "its_unpaired_electrons_in_r²SCAN+rVV10": 0, "energy_eV": {"r²SCAN+rVV10": 3.9, "RPBE": 1.65, "rev-vdW-DF2": 3.63, "HSE06": 2.8}, "methods_on_the_sign": "they agree", "bonds_cut": {"Si–N": 2, "Si–Cl": 1}, "net_bonds_gained_by_the_rest": {"Si–N": 1}, "its_ligands": "It had 2 of its 4 ligands, and took 2 from other atoms.", "atoms_tried": 3, "largest_move_of_the_rest_Å": 3.35}, {"leaves_as": "NH₃(g)", "its_unpaired_electrons_in_r²SCAN+rVV10": 0, "energy_eV": {"r²SCAN+rVV10": 1.48, "RPBE": 1.02, "rev-vdW-DF2": 1.44, "HSE06": 1.31}, "methods_on_the_sign": "they agree", "bonds_cut": {"Si–N": 1}, "net_bonds_gained_by_the_rest": {"Si–Cl": 1}, "its_ligands": "It had 3 of its 3 ligands already.", "atoms_tried": 12, "largest_move_of_the_rest_Å": 2.58}]}, "the_modified_layer": {"about": "All in r²SCAN+rVV10, as means over each group. For the surface's own atoms, two numbers are the values before and after the modification. Bonds are judged by distance. A back bond joins two of the starting surface's atoms, other than H and terminal groups, and counts as broken once it's 25% longer or another atom has gone into it. ICOHP (more negative for a stronger covalent bond, and not a bond energy) and the bond order ICOBI come from our DFT code's own, still provisional projection, and compare only between bonds of the same elements. Bader's charges are left out where their basins are in doubt. Löwdin's depend on the projection, and show only trends.", "added_atoms": [{"atoms": "4 Cl, bonded to 1 Si", "height_over_those_Å": 1.46, "Bader_charge_e": -0.79, "Löwdin_charge_e": -0.25, "Cl–Si": {"length_Å": 2.071, "range_Å": [2.04, 2.11], "ICOHP_eV": -7.29, "ICOBI": 0.83}}, {"atoms": "2 Cl, held by hydrogen bonds alone", "Bader_charge_e": -0.77, "Löwdin_charge_e": -0.64}, {"atoms": "6 H, bonded to 1 N", "height_over_those_Å": 0.3, "Bader_charge_e": 0.44, "Löwdin_charge_e": 0.32, "H–N": {"length_Å": 1.032, "ICOHP_eV": -8.69, "ICOBI": 0.79}}], "lowest_and_highest_added_atom_over_the_starting_top_Å": [-5.08, 0.59], "mean_distance_to_the_nearest_like_added_atom_Å": {"Cl": 3.55, "H": 2.37}, "the_surface's_atoms": [{"atoms": "4 N, bonded to 1 H of the added atoms", "rise_Å": 0.12, "Bader_charge_e": [-2.28, -1.88], "change_of_Löwdin_charge_e": 0.13, "back_bonds_an_atom": {"before": 2.8, "kept": 1.8, "broken": 1.0}, "kept_back_bonds": {"to": "Si", "length_Å": [1.77, 1.731], "ICOHP_eV": [-7.79, -8.08], "ICOBI": [0.792, 0.787]}}, {"atoms": "1 N, bonded to 2 H of the added atoms", "rise_Å": -0.16, "Bader_charge_e": [-1.98, -1.48], "change_of_Löwdin_charge_e": 0.28, "back_bonds_an_atom": {"before": 2.0, "kept": 1.0, "broken": 1.0}, "kept_back_bonds": {"to": "Si", "length_Å": [1.747, 1.824], "ICOHP_eV": [-7.71, -6.32], "ICOBI": [0.801, 0.609]}}, {"atoms": "2 Si, bonded to 1 Cl of the added atoms", "rise_Å": 0.84, "Bader_charge_e": [3.17, 3.17], "change_of_Löwdin_charge_e": -0.06, "back_bonds_an_atom": {"before": 3.5, "kept": 2.0, "broken": 1.5, "new": {"N": 0.5}}, "kept_back_bonds": {"to": "N", "length_Å": [1.777, 1.733], "ICOHP_eV": [-7.79, -7.94], "ICOBI": [0.808, 0.792]}}, {"atoms": "1 Si, bonded to 2 Cl of the added atoms", "rise_Å": 0.91, "Bader_charge_e": [3.21, 3.13], "change_of_Löwdin_charge_e": -0.19, "back_bonds_an_atom": {"before": 3.0, "kept": 2.0, "broken": 1.0}, "kept_back_bonds": {"to": "N", "length_Å": [1.727, 1.703], "ICOHP_eV": [-8.12, -8.31], "ICOBI": [0.788, 0.858]}}], "broken_back_bonds_in_the_cell": 6, "held_by_hydrogen_bonds_alone": {"Cl⁻": 2}}, "levels_eV": {"about": "The edges are the highest filled and lowest empty levels on the mesh, from the vacuum over the top face. The whole slab's are often states of its untreated back, so the upper half's take only levels with a third or more of their weight above about the starting slab's middle, and can jump by 1 eV or more as a level crosses that share. They are a thin slab's, which may be surface states, and aren't the bulk's ionisation energy or electron affinity.", "edges": {"r²SCAN+rVV10": {"before": {"whole_slab": [-4.54, -0.8], "upper_half": [-4.82, -0.8]}, "after": {"whole_slab": [-6.33, -1.81], "upper_half": [-6.81, -1.8]}}, "HSE06": {"before": {"whole_slab": [-5.15, -0.81], "upper_half": [-5.43, -0.81]}, "after": {"whole_slab": [-6.98, -1.79], "upper_half": [-7.34, -1.58]}}}, "rise_of_the_vacuum_level_over_the_held_atoms'_potential": {"r²SCAN+rVV10": 1.78, "RPBE": 1.75, "rev-vdW-DF2": 1.71, "HSE06": 1.81}}, "other_structures": {"others_that_r²SCAN+rVV10_relaxed_to_within_0.01_to_0.2_eV_a_cell": 2, "some_with_other_sites_or_bonds (which needn't be the next lowest)": [{"r²SCAN+rVV10_energy_above_this_one_eV_a_cell": 0.95, "added_atoms": "6 H bonded to 1 N; 3 Cl bonded to 1 Si; 3 Cl held by hydrogen bonds alone. Broken bonds of the surface's own: 0."}, {"r²SCAN+rVV10_energy_above_this_one_eV_a_cell": 1.21, "added_atoms": "6 H bonded to 1 N; 3 Cl bonded to 1 Si; 2 Cl held by hydrogen bonds alone; 1 Cl bonded to 1 Si, with at least one of those over 0.6 Å above it. Broken bonds of the surface's own: 4."}]}, "structure": {"about": "Relaxed in r²SCAN+rVV10, in Cartesian Å, and without its 25 deepest atoms.", "cell": [[10.728, 0.0, 0.0], [0.593, 10.854, 0.0], [0.0, 0.0, 29.0]], "added": ["Cl 3.13 10.04 12.71", "Cl 7.11 1.97 12.18", "Cl 0.24 3.64 12.05", "H 2.02 2.54 11.89", "Cl 8.48 9.80 11.76", "Cl 0.78 8.15 10.68", "Cl 5.07 4.42 10.60", "H 3.08 4.98 10.35", "H 1.89 6.13 10.10", "H 8.73 9.54 9.17", "H 1.57 2.14 8.57", "H 9.31 9.57 7.05"], "others": ["H 3.61 1.93 11.82", "H 5.42 10.37 11.63", "H 10.76 1.48 11.54", "N 2.70 1.92 11.37", "H 10.97 10.73 11.19", "Si 1.96 0.28 11.08", "N 0.31 0.63 11.02", "H 7.48 7.36 10.92", "Si 6.80 0.46 10.84", "N 5.15 0.05 10.83", "H 1.46 4.69 10.82", "H 2.82 2.38 10.44", "H 9.24 3.38 10.42", "H 7.61 3.60 10.20", "H 6.39 6.38 10.15", "N 2.07 5.12 10.08", "N 6.99 7.21 10.05", "N 8.48 3.32 9.74", "N 3.24 10.55 9.64", "H 5.97 8.55 9.56", "Si 4.95 10.60 9.34", "N 7.28 0.70 9.22", "H 10.41 1.19 9.13", "H 8.68 5.10 9.05", "N 9.08 8.65 8.82", "N 5.49 9.07 8.79", "Si 10.76 8.50 8.74", "Si 8.36 2.00 8.68", "Si 7.97 7.34 8.64", "N 2.38 2.75 8.64", "H 5.11 3.86 8.46", "Si 1.78 4.37 8.45", "N 8.82 5.91 8.43", "Si 2.53 9.75 8.29", "N 9.93 1.47 8.26", "N 0.85 9.91 8.21", "N 4.71 1.01 8.21", "H 10.37 3.51 8.10", "N 3.09 8.11 8.09", "N 10.92 4.35 7.96", "N 0.48 7.17 7.77", "Si 6.36 0.87 7.68", "Si 4.78 7.97 7.66", "Si 3.71 2.28 7.58", "N 4.70 3.65 7.54", "Si 10.18 5.81 7.45", "N 2.52 5.46 7.36", "N 7.41 2.20 7.27", "N 5.12 6.29 7.26", "N 7.20 7.61 7.12", "Si 2.07 7.12 7.11", "Si 10.33 0.28 7.04", "N 3.03 10.45 6.84", "Si 4.08 5.05 6.83", "N 9.75 10.16 6.34", "N 7.06 10.65 6.34", "Si 6.52 6.25 6.23", "Si 6.74 8.98 6.14", "N 5.04 8.74 6.11", "N 3.01 2.18 5.99", "N 7.30 4.74 5.92", "Si 7.46 3.03 5.80", "N 9.86 5.95 5.79", "N 0.39 1.14 5.66", "Si 3.49 9.25 5.63", "Si 2.10 0.75 5.63", "N 2.37 7.85 5.54", "N 3.94 4.81 5.14", "N 9.09 3.27 4.99", "Si 8.70 4.95 4.91", "N 7.90 8.59 4.90", "N 6.38 2.14 4.84", "Si 9.29 9.66 4.78", "Si 2.89 3.43 4.77", "Si 6.70 0.46 4.71", "N 6.18 6.62 4.52", "Si 10.62 2.41 4.50", "N 3.26 10.44 4.43", "Si 10.28 6.88 4.40", "N 1.19 3.55 4.28"]}, "run_times": ["r²SCAN+rVV10 relaxation of the starting surface in our DFT code, with other functionals' single points, 2 runs (105 atoms): 274 to 1,083 s each on 16 vCPUs (AMD EPYC).", "r²SCAN+rVV10 relaxations of a gas in our DFT code, with other functionals' single points, 3 runs (2 to 5 atoms): 56 to 291 s each on 8 vCPUs (AMD EPYC).", "relaxations with the treatment undone, on the learned potential PET-MAD-S (1.6): 63 s on 16 vCPUs (AMD EPYC 9755).", "HSE06 single points in our DFT code, from r²SCAN+rVV10's states, 2 runs (105 to 117 atoms): 25 to 69 s each on one H100.", "basin hopping on the learned potentials PET-MAD-XS and PET-MAD-S (1.6), 8 runs (117 atoms): 1,719 to 6,255 s each on 16 vCPUs (AMD EPYC, Intel Xeon).", "r²SCAN+rVV10 relaxations of a coverage's candidates in our DFT code, with other functionals' single points, 2 runs (117 atoms): 761 to 2,719 s each on 16 vCPUs (AMD EPYC 9755, Intel Xeon 6975P-C).", "relaxations with a learned potential, and not DFT, 8 runs (117 atoms): 1 to 3 s each on one shared H100.", "r²SCAN+rVV10 relaxations of the surfaces that products leave behind, in our DFT code, with other functionals' single points (113 atoms): 1,206 s on 16 vCPUs (AMD EPYC 9755)."]}